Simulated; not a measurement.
{"formula": "CaMgIn2Cl6", "space_group": "R-3", "property": "spin–orbit splittings at the band edges", "method": {"name": "r²SCAN with spin–orbit coupling", "program": "dft", "known_error": "In our tests on 11 semiconductors with no atom heavier than tellurium, r²SCAN's split-off energies were typically 5% under the measured ones (in Carrier and Wei, arXiv:cond-mat/0403409), while its gaps are usually too narrow, and its spin splittings have had only one test against measurement (Sakano et al., arXiv:1205.3005)."}, "notes": ["The bands, and so the gap, were made self-consistent with spin–orbit coupling, with no atom moved.", "The crystal has an inversion, which with time reversal keeps every level twofold, so no band's spins are split.", "Coordinates of k are in the reciprocal axes of the conventional cell.", "The remaining notes are on the crystal's structure and ground state.", "The gap of a halide in r²SCAN+rVV10 is typically 25 to 35% too narrow, by our tests."], "caution": "The crystal's structure or ground state is in some doubt; see the notes after the results.", "values": {"r²SCAN_gap_without_the_coupling_eV": 3.9, "r²SCAN_gap_with_the_coupling_eV": 3.87, "valence_top_at": "zone-boundary point k = (0, 0.5, 1)", "conduction_bottom_at": "zone-boundary point k = (0, 0.5, 1)", "valence_spin_splitting_meV": 0, "valence_spin_splitting_coefficient_α_eV_Å": 0, "conduction_spin_splitting_meV": 0, "conduction_spin_splitting_coefficient_α_eV_Å": 0}, "structure": {"cell": {"a": 7.302, "c": 17.171}, "sites": [["Ca", "3a", 0, 0, 0], ["Mg", "3b", 0, 0, 0.5], ["In", "6c", 0, 0, 0.2637], ["Cl", "18f", 0.0206, 0.4463, 0.2502]], "relaxed_in": "r²SCAN+rVV10", "starting_structure": "a calculated one from the Alexandria database"}, "ground_state": {"method": "r²SCAN+rVV10", "program": "dft", "energy_above_hull_meV_per_atom": 24, "magnetic_order": "none"}, "notes_on_the_results": {"notes": ["Without the coupling, neither edge is a threefold level that lies clear of the other bands, so no split-off energy is given.", "The remaining notes are on the crystal's structure and ground state.", "The crystal's relaxation moved far from the starting structure.", "The crystal's relaxation began in space group R3 with 10 atoms in the primitive cell, and ended within 0.03 Å of the higher symmetry of space group R-3."]}, "run_times": {"this_property": ["r²SCAN single point, 2 runs (10 atoms): 7 s (50 k-points) and 14 s (162 k-points) on 4 vCPUs (Intel Xeon).", "r²SCAN single point with band energies, 2 runs (10 atoms, 50 k-points): 10 s (bands at 8 k-points) and 15 s (bands at 41 k-points) on 4 vCPUs (Intel Xeon).", "r²SCAN+SOC single point with band energies (10 atoms, 50 k-points, with a search for the band edges over many further k-points): 9 s on 16 vCPUs (AMD EPYC).", "Together these used 5.5 vCPU-minutes."]}}